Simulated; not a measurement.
{"formula": "La2MnPd3Sn4", "space_group": "P-4m2", "property": "plasma frequency and Fermi velocity", "method": {"name": "r²SCAN", "program": "The DFT code and BoltzTraP2 26.3.1", "known_error": "In our tests on 28 metals, its plasma frequencies missed the measured ones by 13% in the median and were mostly too high, most of all in the magnets Fe and FeSn, at 1.7 and 2.6 times the measured."}, "notes": ["BoltzTraP2 interpolated the bands from 63 irreducible k-points. The sums over the Fermi surface are at 300 K, without spin–orbit coupling. The plasma frequency is Drude's, unscreened. All electrons are taken to have one mean free path λ, which isn't calculated. Correlations that make electrons heavier are left out.", "These are the figures of the magnetic order that is given, and can change much with that order.", "The remaining notes are on the crystal's structure and ground state.", "r²SCAN can give a metal moments that are too large, or that the real one lacks, and can choose the wrong order."], "structure": {"cell": {"a": 4.532, "c": 11.19}, "sites": [["La", "2g", 0, 0.5, 0.2479], ["Mn", "1a", 0, 0, 0], ["Pd", "1b", 0.5, 0.5, 0], ["Pd", "2g", 0, 0.5, 0.6294], ["Sn", "1c", 0.5, 0.5, 0.5], ["Sn", "1d", 0, 0, 0.5], ["Sn", "2g", 0, 0.5, 0.8651]], "relaxed_in": "r²SCAN", "starting_structure": "a calculated one from the Alexandria database"}, "values": {"plasma_frequency_eV": 3.65, "rms_fermi_velocity_1e5_m_per_s": 5.47, "resistivity_times_mean_free_path_1e-16_ohm_m2": 21.4, "lowest_plasma_frequency_eV": 1.16, "highest_plasma_frequency_eV": 4.4, "resistivity_times_mean_free_path_along_best_axis_1e-16_ohm_m2": 15.0, "resistivity_times_mean_free_path_along_worst_axis_1e-16_ohm_m2": 141}, "ground_state": {"method": "r²SCAN", "program": "dft", "energy_above_hull_meV_per_atom": 11, "magnetic_order": "antiferromagnetic"}, "notes_on_the_results": {"notes": ["The plasma frequency is 4.40 eV in the ab plane and 1.16 along c, with a root mean square of 3.65. On their own k-mesh, these sums have 0.39 states per eV and atom at the Fermi level.", "The resistivity times λ is 15.0 × 10⁻¹⁶ Ω m² in the ab plane and 141 along c, with a harmonic mean of 21.4."]}, "run_times": {"this_property": ["r²SCAN single point with band energies, 3 runs (20 atoms, 256 k-points, spin-polarised): from 74 s (bands at 63 k-points) to 4.9 min (bands at 320 k-points) on 16 vCPUs (AMD EPYC), summing to 7.8 min.", "BoltzTraP2, band interpolation and Boltzmann transport, 2 runs (20 atoms, 22 bands): 7 s (63 irreducible k-points) and 8 s (33 irreducible k-points) on 4 vCPUs (AMD EPYC).", "Together these used 2.1 vCPU-hours."]}}